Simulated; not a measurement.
{"formula": "Nd3Si2O8Cl", "space_group": "C2/c", "property": "phonon spectrum", "method": {"name": "harmonic phonons by finite displacements in r²SCAN", "program": "Our DFT code for the forces and phonopy 4.13 for the interpolation, with our own scripts for the force constants and sums", "known_error": "In our tests of r²SCAN on insulators without moments, the highest optical frequency at Γ, without any longitudinal shift, was typically 1.3% from the measured one (91 crystals) and the entropy at 298 K 1.2% (62), with nine in ten within about 6 and 4%, but one soft polar mode was 30% too low."}, "notes": ["The force constants are from frozen waves at 6 distinct wavevectors, on a superlattice that is at least 12 Å across.", "The LO–TO splitting is from Born charges and ε∞ found by perturbation theory in our DFT code with r²SCAN.", "The optical frequencies at Γ are without the shift of the longitudinal modes.", "The sums over the modes are given whether or not the crystal survives to each temperature, and leave out anharmonicity and thermal expansion.", "The sums also lack the part of the 4f electrons that are held in the core.", "An instability between the calculated wavevectors could be missed, as could a weak one to a uniform strain.", "The Debye temperature is that of a Debye spectrum with the same mean frequency, and can lie far from the usual one, which rests on the sound waves.", "The dispersion's lines are in the reciprocal axes of the conventional cell, and run from Γ up to the wave that doubles the primitive cell. A point with * is interpolated, which is least sure for the lowest branches, and can make a real mode imaginary. At ζ = 0 the longitudinal modes have their shift for that direction.", "Wavevectors q are in the reciprocal axes of the conventional cell.", "Our tests of these vibrations against measurement had no crystal with a partly filled 4f shell in the core.", "The remaining notes are on the crystal's structure and ground state.", "Nd is calculated as trivalent, with its 4f electrons held in the core, so their moment and levels are left out. Its PAW file is pslibrary's, regenerated with an added f projector that was set by agreement with VASP.", "The gap in r²SCAN is usually too narrow, but the 4f levels that are left out, above all Pr's and Tb's, can really lie inside a wide gap, and make the real one narrower still."], "values": {"has_imaginary_modes": false, "highest_frequency_cm-1": 1039, "optical_frequencies_at_gamma_cm-1": [58, 59, 80, 83, 96, 98, 101, 109, 113, 120, 126, 134, 137, 137, 142, 154, 164, 168, 171, 184, 193, 199, 201, 202, 211, 212, 217, 222, 225, 232, 236, 239, 243, 243, 246, 257, 261, 271, 280, 292, 297, 313, 322, 323, 326, 377, 380, 398, 416, 428, 431, 434, 460, 477, 492, 497, 505, 518, 528, 528, 542, 544, 559, 572, 586, 837, 840, 840, 844, 873, 884, 890, 893, 913, 914, 918, 934, 969, 977, 985, 1030], "highest_longitudinal_frequency_at_gamma_cm-1": 1039, "frequencies_at_zone_boundary_cm-1": {"q = (1, 0, 0)": [48, 55, 59, 64, 74, 77, 80, 81, 90, 109, 114, 117, 120, 122, 125, 130, 134, 147, 149, 163, 173, 182, 182, 184, 193, 200, 208, 219, 220, 228, 234, 236, 241, 243, 245, 249, 249, 255, 267, 268, 281, 289, 293, 296, 297, 307, 321, 335, 363, 387, 389, 418, 426, 450, 451, 455, 483, 495, 515, 517, 519, 528, 541, 542, 550, 550, 560, 593, 836, 837, 840, 844, 881, 883, 891, 909, 912, 923, 932, 943, 971, 976, 996, 1012], "q = (1, 0, 1/2)": [48, 48, 70, 70, 75, 75, 76, 76, 94, 94, 107, 107, 127, 127, 134, 134, 147, 147, 148, 148, 174, 174, 187, 187, 206, 206, 213, 213, 218, 218, 232, 232, 240, 240, 245, 245, 255, 255, 264, 264, 272, 272, 300, 300, 313, 313, 318, 318, 373, 373, 416, 416, 438, 438, 446, 446, 487, 487, 508, 508, 531, 531, 533, 533, 564, 564, 578, 578, 836, 836, 843, 843, 884, 884, 903, 903, 916, 916, 922, 922, 991, 991, 1002, 1002], "q = (0, 0, 1/2)": [53, 53, 58, 58, 65, 65, 95, 95, 102, 102, 118, 118, 121, 121, 134, 134, 144, 144, 145, 145, 162, 162, 183, 183, 206, 206, 212, 212, 215, 215, 224, 224, 226, 226, 245, 245, 253, 253, 266, 266, 280, 280, 291, 291, 321, 321, 342, 342, 384, 384, 406, 406, 429, 429, 454, 454, 477, 477, 494, 494, 526, 526, 549, 549, 565, 565, 583, 583, 838, 838, 843, 843, 879, 879, 893, 893, 918, 918, 922, 922, 978, 978, 1036, 1036], "q = (1/2, 1/2, 1/2)": [53, 57, 63, 74, 84, 86, 91, 95, 97, 103, 103, 112, 120, 120, 131, 140, 149, 166, 167, 170, 174, 182, 189, 189, 191, 193, 198, 206, 210, 220, 233, 234, 238, 239, 245, 251, 256, 257, 261, 268, 276, 279, 289, 294, 302, 303, 321, 333, 373, 392, 394, 406, 416, 431, 450, 458, 479, 487, 494, 510, 521, 529, 540, 543, 567, 568, 575, 578, 835, 840, 841, 844, 877, 883, 891, 892, 926, 927, 930, 932, 980, 984, 1006, 1011], "q = (1/2, 1/2, 0)": [54, 54, 63, 69, 75, 82, 92, 98, 99, 103, 104, 111, 119, 126, 134, 136, 155, 157, 159, 171, 174, 181, 185, 189, 192, 194, 194, 207, 217, 227, 229, 230, 231, 239, 241, 250, 257, 265, 266, 275, 276, 277, 291, 294, 304, 319, 323, 326, 363, 380, 400, 412, 416, 420, 456, 473, 479, 494, 495, 516, 523, 528, 536, 546, 547, 549, 577, 584, 835, 840, 842, 844, 878, 882, 888, 895, 907, 910, 953, 968, 979, 980, 996, 1002]}, "dispersion_cm-1": {"(ζ, 0, 0)": {"ζ = 0": [0, 0, 0, 58, 59, 80, 83, 96, 98, 105, 109, 113, 120, 126, 136, 137, 137, 142, 154, 164, 169, 184, 187, 193, 199, 201, 207, 213, 217, 222, 225, 232, 235, 239, 243, 243, 246, 256, 257, 271, 280, 292, 297, 305, 313, 322, 323, 326, 377, 380, 398, 416, 428, 431, 437, 460, 487, 492, 505, 518, 528, 528, 532, 543, 544, 559, 572, 586, 837, 840, 841, 844, 873, 890, 893, 908, 914, 918, 934, 942, 969, 978, 985, 1030], "ζ = 1/2*": [36, 36, 56, 56, 61, 78, 79, 91, 99, 101, 104, 114, 120, 128, 130, 132, 138, 145, 161, 162, 168, 179, 185, 193, 195, 200, 207, 209, 223, 226, 228, 233, 237, 241, 244, 249, 251, 254, 258, 271, 284, 286, 298, 299, 308, 309, 325, 333, 367, 387, 391, 417, 427, 439, 444, 461, 490, 490, 503, 522, 523, 528, 538, 542, 545, 557, 565, 590, 837, 837, 842, 843, 876, 888, 892, 908, 913, 920, 933, 943, 970, 977, 989, 1022], "ζ = 1": [48, 55, 59, 64, 74, 77, 80, 81, 90, 109, 114, 117, 120, 122, 125, 130, 134, 147, 149, 163, 173, 182, 182, 184, 193, 200, 208, 219, 220, 228, 234, 236, 241, 243, 245, 249, 249, 255, 267, 268, 281, 289, 293, 296, 297, 307, 321, 335, 363, 387, 389, 418, 426, 450, 451, 455, 483, 495, 515, 517, 519, 528, 541, 542, 550, 550, 560, 593, 836, 837, 840, 844, 881, 883, 891, 909, 912, 923, 932, 943, 971, 976, 996, 1012]}, "(0, ζ, 0)": {"ζ = 0": [0, 0, 0, 58, 59, 80, 83, 96, 98, 101, 109, 116, 120, 126, 134, 137, 137, 142, 163, 164, 168, 171, 184, 193, 199, 202, 207, 211, 213, 220, 225, 232, 234, 236, 239, 243, 246, 257, 261, 271, 280, 292, 293, 313, 315, 322, 326, 326, 377, 382, 398, 416, 428, 431, 434, 477, 482, 497, 503, 510, 518, 528, 528, 542, 544, 559, 574, 586, 837, 840, 840, 845, 873, 884, 890, 893, 913, 914, 934, 969, 977, 977, 985, 1036], "ζ = 1/2*": [50, 58, 65, 68, 72, 76, 89, 96, 99, 106, 110, 115, 119, 123, 132, 134, 153, 160, 166, 166, 178, 180, 185, 188, 189, 196, 198, 203, 216, 220, 229, 229, 231, 245, 245, 250, 256, 262, 268, 272, 277, 285, 288, 293, 301, 317, 324, 325, 367, 377, 400, 411, 415, 424, 454, 476, 476, 493, 502, 509, 523, 532, 535, 546, 547, 549, 576, 585, 837, 837, 843, 845, 880, 881, 888, 895, 907, 910, 953, 968, 978, 982, 994, 1004], "ζ = 1": [48, 55, 59, 64, 74, 77, 80, 81, 90, 109, 114, 117, 120, 122, 125, 130, 134, 147, 149, 163, 173, 182, 182, 184, 193, 200, 208, 219, 220, 228, 234, 236, 241, 243, 245, 249, 249, 255, 267, 268, 281, 289, 293, 296, 297, 307, 321, 335, 363, 387, 389, 418, 426, 450, 451, 455, 483, 495, 515, 517, 519, 528, 541, 542, 550, 550, 560, 593, 836, 837, 840, 844, 881, 883, 891, 909, 912, 923, 932, 943, 971, 976, 996, 1012]}, "(0, 0, ζ)": {"ζ = 0": [0, 0, 0, 59, 61, 80, 83, 96, 98, 102, 109, 113, 120, 126, 137, 137, 137, 142, 154, 164, 170, 175, 184, 193, 199, 201, 211, 211, 213, 217, 222, 225, 232, 238, 239, 243, 243, 257, 258, 271, 280, 292, 297, 299, 313, 323, 326, 354, 377, 380, 398, 419, 428, 431, 434, 460, 477, 492, 499, 505, 518, 528, 528, 544, 559, 572, 586, 590, 837, 840, 840, 844, 873, 884, 890, 893, 914, 918, 924, 934, 969, 985, 1030, 1039], "ζ = 1/4*": [30, 31, 51, 59, 68, 77, 80, 97, 97, 102, 104, 118, 118, 128, 135, 135, 140, 142, 156, 160, 167, 167, 177, 191, 199, 207, 207, 212, 212, 219, 224, 226, 229, 233, 240, 242, 249, 258, 260, 273, 274, 287, 294, 297, 319, 323, 329, 352, 379, 389, 392, 424, 429, 430, 432, 461, 476, 490, 493, 497, 521, 528, 537, 550, 557, 573, 583, 588, 837, 839, 842, 843, 875, 883, 892, 893, 915, 917, 922, 930, 972, 983, 1032, 1038], "ζ = 1/2": [53, 53, 58, 58, 65, 65, 95, 95, 102, 102, 118, 118, 121, 121, 134, 134, 144, 144, 145, 145, 162, 162, 183, 183, 206, 206, 212, 212, 215, 215, 224, 224, 226, 226, 245, 245, 253, 253, 266, 266, 280, 280, 291, 291, 321, 321, 342, 342, 384, 384, 406, 406, 429, 429, 454, 454, 477, 477, 494, 494, 526, 526, 549, 549, 565, 565, 583, 583, 838, 838, 843, 843, 879, 879, 893, 893, 918, 918, 922, 922, 978, 978, 1036, 1036]}}, "density_of_states": {"bin_width_cm-1": 100, "percent_of_modes": [11, 20, 22, 8, 10, 11, 0, 0, 9, 8, 2]}, "mean_frequency_cm-1": 396, "mean_frequency_by_element_cm-1": {"Nd": 134, "Si": 601, "O": 472, "Cl": 164}, "debye_temperature_of_the_mean_frequency_K": 760, "widest_gap_cm-1": 242, "branch_groups": [{"branches": 48, "range_cm-1": [0, 354], "kinetic_energy_percent": {"O": 42, "Nd": 37, "Cl": 12}}, {"branches": 20, "range_cm-1": [363, 593], "kinetic_energy_percent": {"O": 86, "Si": 13}}, {"branches": 4, "range_cm-1": [835, 846], "kinetic_energy_percent": {"O": 94}}, {"branches": 12, "range_cm-1": [873, 1039], "kinetic_energy_percent": {"O": 58, "Si": 42}}], "zero_point_energy_meV_per_atom": 73.7, "vibrational_free_energy_meV_per_atom": {"50 K": 73, "100 K": 72, "200 K": 61, "298 K": 44, "600 K": -45, "1000 K": -215}, "vibrational_entropy_J_per_K_mol_atoms": {"50 K": 1.7, "100 K": 5.8, "200 K": 13.8, "298 K": 20.4, "600 K": 34.8, "1000 K": 46.7}, "isochoric_heat_capacity_J_per_K_mol_atoms": {"50 K": 3.5, "100 K": 8.5, "200 K": 14.7, "298 K": 18.2, "600 K": 22.5, "1000 K": 24.0}, "isochoric_specific_heat_at_298_K_J_per_g_K": 0.39, "mean_on_site_force_constant_N_per_m": {"Nd": 195, "Si": 765, "O": 275, "Cl": 73}, "rms_displacement_along_one_axis_at_298_K_Å": {"Nd": 0.072, "Si": 0.066, "O": 0.086, "Cl": 0.16}, "rms_displacement_along_one_axis_at_0_K_Å": {"Nd": 0.033, "Si": 0.04, "O": 0.056, "Cl": 0.066}, "rms_displacement_by_axis_at_298_K_Å": {"Nd": {"a": 0.075, "b": 0.073, "c": 0.068}, "Si": {"a": 0.071, "b": 0.065, "c": 0.061}, "O": {"a": 0.092, "b": 0.083, "c": 0.081}, "Cl": {"a": 0.096, "b": 0.1, "c": 0.23}}}, "structure": {"cell": {"a": 14.138, "b": 6.423, "c": 8.778, "beta": 98.27}, "sites": [["Nd", "4e", 0, 0.0729, 0.25], ["Nd", "8f", 0.1861, 0.394, 0.672], ["Si", "8f", 0.1583, 0.0536, 0.0259], ["O", "8f", 0.0773, 0.1265, 0.5334], ["O", "8f", 0.1452, 0.2375, 0.1464], ["O", "8f", 0.1541, 0.1127, 0.8458], ["O", "8f", 0.238, 0.4416, 0.419], ["Cl", "4e", 0, 0.5234, 0.25]], "relaxed_in": "r²SCAN", "starting_structure": "a measured one from the Crystallography Open Database"}, "ground_state": {"method": "r²SCAN", "program": "our DFT code", "energy_above_hull_meV_per_atom": 0, "magnetic_order_without_4f_moments": "none"}, "notes_on_the_results": {"notes": ["The zone's boundary is listed only where a wave doubles the cell. The softest mode there has 70% of its kinetic energy on Cl and 17% on Nd. Cl moves furthest."]}, "run_times": {"this_property": ["Our DFT code, r²SCAN single point (28 atoms, 48 k-points): 44 s on 4 vCPUs (Intel Xeon).", "Our DFT code, r²SCAN single point, 195 runs: from 15 s (28 atoms, 48 k-points) to 1.7 min (56 atoms, 24 k-points) on 16 vCPUs, summing to 2.6 h.", "Our DFT code, r²SCAN DFPT permittivity and Born charges with their ground state (28 atoms, 30 k-points): 3.0 min on 16 vCPUs (Intel Xeon).", "phonopy, phonon spectrum and thermal properties from given force constants (28 atoms): 13 s on 4 vCPUs (AMD EPYC).", "phonopy, phonon density of states from given force constants (28 atoms): 5 s on 4 vCPUs (AMD EPYC).", "phonopy, phonon dispersion from given force constants (28 atoms): 2 s on 4 vCPUs (AMD EPYC).", "Together these used 43 vCPU-hours."]}}